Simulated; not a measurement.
{"formula": "Fe3Ge", "space_group": "Pm-3m", "property": "thermal expansion", "method": {"name": "the quasi-harmonic approximation to first order (Grüneisen's relation), by finite displacements in r²SCAN", "program": "The DFT code for the forces and stresses, with our own scripts for the phonons and their sums", "known_error": "In our test of r²SCAN on 24 metals, mostly elements, the mean coefficient near 300 K was typically 10% from the measured one, and nine in ten were within 27%."}, "notes": ["The phonons are frozen waves at 5 special wavevectors, in supercells of up to 16 atoms, with the crystal pulled and pushed by up to 0.8%.", "The modes and the stiffness are kept as at 0 K, so above 300 K a real crystal's coefficient usually rises further than these do.", "The full quasi-harmonic approximation, which lets the crystal soften as it swells, is no surer than the first order. Here the full approximation takes each frequency as a straight line in the strain. In our test on seven cubic crystals, a fifth to a third of its rise over the first-order value came from that simplification.", "The listed modes are at the volume of 0 K, and their Grüneisen parameters are for pressure from all sides. A single mode's is less sure than a group's, above all at a low frequency.", "Left out are defects, melting and other changes of phase, and any anharmonicity beyond the modes' shift with strain.", "The spins are held in their order of 0 K at every temperature, so the change of volume as that order is lost, as in Invar, is left out too, as is their heat capacity.", "In our test the first-order coefficient in plain r²SCAN was 15% too low for Ti, and 11% for Cu.", "In our test of r²SCAN on magnetic metals, the mean coefficient was 1% too high for Fe, 18% too high for Co, 19% too low for Ni (against values from memory), and 2.4 times the measured one for Cr, which is near its Néel point.", "A mean coefficient is over the directions, and at one temperature unless a range is named. The bulk moduli are Reuss's bound. Those at 0 and 300 K are the static lattice's at those temperatures' volumes, so they have only the softening that comes from swelling. The modes are grouped by frequency, and their Grüneisen parameters are weighted by heat capacity. Those, the thermal pressures and any compliances are at the volume of 0 K with zero-point motion, and the mean coefficient is the thermal pressure over three times the modulus there.", "Wavevectors q are in the reciprocal axes of the conventional cell.", "The remaining notes are on the crystal's structure and ground state.", "r²SCAN can give a metal moments that are too large, or that the real one lacks, and can choose the wrong order."], "caution": "The crystal's structure or ground state is in some doubt; see the notes after the results.", "structure": {"cell": {"a": 3.663}, "sites": [["Fe", "3c", 0, 0.5, 0.5], ["Ge", "1a", 0, 0, 0]], "relaxed_in": "r²SCAN", "starting_structure": "a calculated one from the Materials Project"}, "values": {"mean_linear_expansion_at_300_K_1e-6_per_K": 11.7, "mean_linear_expansion_by_temperature_1e-6_per_K": {"100 K": 6.8, "200 K": 10.6, "300 K": 11.7, "400 K": 12.1, "500 K": 12.3, "700 K": 12.4, "1000 K": 12.5, "1300 K": 12.4}, "mean_linear_expansion_from_300_to_1000_K_1e-6_per_K": 12.3, "fully_quasi_harmonic_expansion_at_300_K_1e-6_per_K": 12.4, "electrons_part_of_expansion_1e-6_per_K": -0.1, "mean_gruneisen_parameter_at_300_K": 1.74, "mean_frequency_by_third_of_the_modes_cm-1": {"lowest": 133, "middle": 195, "highest": 264}, "gruneisen_parameter_by_third_of_the_modes": {"lowest": 1.7, "middle": 1.7, "highest": 1.9}, "part_of_mean_expansion_by_third_of_the_modes_1e-6_per_K": {"lowest": 3.9, "middle": 3.9, "highest": 3.9}, "thermal_pressure_at_300_K_MPa_per_K": 5.5, "zero_point_swelling_percent_of_volume": 0.54, "volume_at_300_K_Å3_per_atom": 12.44, "density_at_300_K_g_per_cm3": 8.02, "static_bulk_modulus_GPa": 159, "bulk_modulus_at_0_K_GPa": 156, "bulk_modulus_at_300_K_GPa": 151, "heat_capacity_at_constant_pressure_at_300_K_J_per_K_mol_atoms": 23.8, "specific_heat_at_300_K_J_per_g_K": 0.396, "electrons_part_of_heat_capacity_J_per_K_mol_atoms": 0.3, "calculated_wavevectors": [{"at": "q = (1/4, 0, 0)", "percent_of_zone": 12.5, "modes_as_cm-1_and_gruneisen_parameter": [[82, 1.7], [82, 1.7], [105, 2.0], [186, 1.58], [186, 1.58], [187, 1.43], [214, 1.7], [228, 1.66], [228, 1.66], [271, 1.8], [283, 1.76], [283, 1.76]]}, {"at": "q = (1/4, 1/4, 0)", "percent_of_zone": 25.0, "modes_as_cm-1_and_gruneisen_parameter": [[66, 1.6], [112, 1.9], [167, 1.9], [176, 1.64], [179, 1.76], [188, 1.73], [204, 1.69], [224, 1.78], [235, 1.96], [269, 1.87], [270, 1.86], [272, 1.89]]}, {"at": "q = (1/2, 1/4, 0)", "percent_of_zone": 25.0, "modes_as_cm-1_and_gruneisen_parameter": [[109, 2.1], [134, 1.6], [158, 1.8], [170, 1.61], [170, 1.91], [177, 1.62], [221, 1.84], [239, 1.92], [240, 1.87], [241, 1.86], [254, 1.99], [262, 1.93]]}, {"at": "q = (1/2, 1/4, 1/4)", "percent_of_zone": 25.0, "modes_as_cm-1_and_gruneisen_parameter": [[121, 2.2], [140, 1.6], [147, 1.7], [151, 1.7], [159, 1.4], [181, 1.54], [196, 1.86], [208, 1.96], [248, 1.89], [268, 1.84], [278, 1.88], [284, 1.92]]}, {"at": "q = (1/2, 1/2, 1/4)", "percent_of_zone": 12.5, "modes_as_cm-1_and_gruneisen_parameter": [[125, 1.7], [141, 1.3], [141, 1.3], [156, 1.6], [159, 1.6], [162, 1.6], [185, 1.8], [185, 1.8], [267, 1.9], [287, 1.9], [287, 1.9], [291, 1.84]]}]}, "measured": ["Measured on Fe3Ge (P63/mmc): volume 12.21 Å³/atom (diffraction)."], "ground_state": {"method": "r²SCAN", "program": "dft", "energy_above_hull_meV_per_atom": 0, "magnetic_order": "ferromagnetic"}, "notes_on_the_results": {"notes": ["As a check, a set that samples the zone more coarsely (3 special wavevectors, in supercells of up to 16 atoms) gives a mean coefficient of 11.6 × 10⁻⁶/K and a mean Grüneisen parameter of 1.73. Both sets were chosen by the learned potential PET-OMat, which gives 16.8 × 10⁻⁶/K for the mean coefficient, on a structure that the potential relaxed and DFT didn't.", "In the coarser set of wavevectors, the Grüneisen parameters of the groups of modes differ by up to 0.02, and their mean frequencies by up to 1%.", "No mode at these wavevectors has a negative Grüneisen parameter.", "In DFT the crystal has no imaginary mode at the wavevectors that were calculated for these numbers, near the volume that zero-point motion gives it. The electrons are smeared by 0.25 eV, which can hide an instability that comes from states near the Fermi level. The crystal is stable throughout the zone in the learned potential PET-OMat, on a structure that the potential relaxed and DFT didn't.", "A separate calculation of its harmonic spectrum, by frozen waves, found no imaginary mode at its own wavevectors.", "The remaining notes are on the crystal's structure and ground state.", "Only estimates put some other structures of this formula higher, so one may still be lower. They rest on stored DFT results in the DFT code's r²SCAN and the DFT code's r²SCAN+rVV10, shifted by a fit to the scale of the DFT code's r²SCAN. Only the shift depends on structures that a learned potential relaxed."]}, "run_times": {"this_property": ["The learned potential PET-OMat, relaxation, and quasi-harmonic phonons in supercells (4-atom unit cell): 48 s on 4 vCPUs (AMD EPYC).", "r²SCAN single point, 6 runs (4 atoms, 2,916 k-points, spin-polarised): 12 to 18 s each on 4 vCPUs (AMD EPYC), summing to 93 s.", "r²SCAN single point, 18 runs (16 atoms, spin-polarised): from 39 s (140 k-points) to 61 s (144 k-points) on 16 vCPUs (AMD EPYC), summing to 15 min.", "Together these used 4.1 vCPU-hours."]}}